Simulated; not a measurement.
{"pair": "O–W", "atomic_numbers": [8, 74], "series": ["Short-range repulsion between O and another atom", "Short-range repulsion between W and another atom"], "about": "The energy of two neutral atoms as they're pushed together, over that of the separate atoms in the same method. It sets how an ion scatters and slows in plasma etching, sputtering and implantation. Each value is that of the lowest electronic state found with the nuclei at rest. A real collision can be too fast to stay in that state, and can eject electrons, and in a solid the neighbours change the last few eV.", "method": "All-electron calculations in PySCF, spin-unrestricted, with scalar relativity (spin-free X2C), Gaussian nuclei, density fitting and no spin–orbit coupling. The basis is Dyall's uncontracted all-electron triple-zeta one, to which we added even-tempered diffuse functions, and d and f functions in its gaps. It has no counterpoise correction. Of the functionals, r²SCAN is the main one, and only ωB97M-V has a term for dispersion.", "search": "At each distance r²SCAN searched the spins and the numbers of filled σ, π, δ and φ orbitals, in the like double-zeta basis, with real orbitals and the symmetry C2v. It moved one electron at a time, tried the neighbouring distances' configurations and orbitals, and tried opposite spins on the two atoms. The other methods ranked up to twelve of its configurations within 2 eV of its lowest, in that basis. Its own lowest few and each of theirs were then run in the triple-zeta basis, where each method gives its lowest. They all start from r²SCAN's orbitals, so they can miss a state that it puts higher or lacks, as where Hartree–Fock would part the two spins further, or slide into another of the same symmetry. No solution's stability was tested, so one may be a saddle point, and too high. For each free atom, up to eight within 2 eV were run in every method. A d-block atom was also run from every high-spin filling of its s and d orbitals, and of their hybrids. Under about 100 eV, Hartree–Fock then made a like search of its own for the pair, and gives the lower of its two results. MP2 and CCSD(T) weren't run on that search's states.", "correlated_methods": "CCSD(T) is unrestricted MP2 in the triple-zeta basis, plus the difference between CCSD(T) and MP2 in the double-zeta one, without its highest empty orbitals. For the pair it's the lowest over the configurations that are lowest in r²SCAN, ωB97M-V or MP2. A run with an amplitude over 0.6 has broken down, and isn't counted, for the pair or for an atom. CCSD(T) also needs the same Hartree–Fock determinant in both bases. So under 100 eV it isn't given where a jump in the difference between their MP2 correlation energies suggests otherwise, as at about 0.2% of points. MP2 and CCSD(T) correlate the outer 34 of the 82 electrons, and are given only at distances where a gap still lies between those and the rest. In MP2 tests of four heavy pairs that freeze shallow shells, that raised the repulsion by up to 4% at 20 to 110 eV, and by up to 16% at a few eV.", "formulas": "ZBL, Kr–C and Molière aren't calculations of this pair. They're the general screened Coulomb formulas that simulators of sputtering and implantation use, with the last two on Firsov's screening length, as in SDTrimSP's manual (Mutzke et al., report IPP 2019-02).", "numerical_checks": "A sample of 89 pairs was searched again, about twice as widely. Atoms with open d shells are the hardest to search, and there is one such atom in 39 of those pairs, and two in 14. Of the sample's 1845 distances, the second search was over 0.05 eV lower at 5 (at worst by 0.08 eV, for Mg–La at 2.2 Å, or 4% of its energy of 2.11 eV), and the first at 4 (at worst by 0.12 eV, for Br–Zr at 2 Å, or 7.1% of its energy of -1.67 eV). At 24 test geometries of 12 pairs, a much finer grid, exact integrals on the same density, and dropping fewer nearly dependent functions each moved r²SCAN's repulsion by at most 0.004 eV, and at most 0.7%.", "lab_check": "This sort of pair hasn't been checked against measurements, which we have only for pairs of noble gases. Pairs of noble gases missed our check against 26 curves of 14 pairs, which were fitted to the scattering of fast beams between 1954 and 1974, and mostly come from one review (Leonas, Sov. Phys. Usp. 15, 266 (1973)). At the middles of those curves, from 0.4 to 78 eV, r²SCAN's closest approach is off by a mean 5.4% (the mark was 5%, the signed mean is +3.7% and the worst 13%), CCSD(T)'s by 5.4% and the ZBL formula's by 9.7%. In its changes between pairs, of a mean 0.61 Å, r²SCAN is off by 21% (the mark was a third), with the right sign in 219 of the 222 over 0.1 Å.", "doubts": ["All the methods lack spin–orbit coupling, which is strong in W. In rough tests of six pairs with W, Pt, Pb or Bi (smeared r²SCAN without spin, in the double-zeta basis), it raised the repulsion by 8 to 48% at 2 to 5 eV, and moved it by up to 5% near 35 eV, and by at most 0.6% over 200 eV. So the last few eV are probably too low, and the free atom's spin needn't be the real one's."], "free_atoms_in_r²SCAN": {"O": {"spin": 2, "highest_filled_level_eV": -7.9}, "W": {"spin": 6, "highest_filled_level_eV": -4.3}}, "energies_eV": [{"distance_Å": 0.2, "r²SCAN": 9271.9, "LDA": 9263.7, "PBE0": 9269.9, "ωB97M-V": 9270.8, "Hartree–Fock": 9267.6, "MP2": 9266.3, "CCSD(T)": 9266.5, "ZBL": 10394.4, "Kr–C": 9764.9, "Molière": 9531.1}, {"distance_Å": 0.25, "r²SCAN": 5674.3, "LDA": 5666.4, "PBE0": 5673.3, "ωB97M-V": 5674.6, "Hartree–Fock": 5673.4, "ZBL": 6392.2, "Kr–C": 6011.4, "Molière": 6024.4}, {"distance_Å": 0.3, "r²SCAN": 3680.8, "LDA": 3673.2, "PBE0": 3680.5, "ωB97M-V": 3682.0, "Hartree–Fock": 3684.0, "MP2": 3678.9, "CCSD(T)": 3680.2, "ZBL": 4161.9, "Kr–C": 3917.8, "Molière": 4068.7}, {"distance_Å": 0.35, "r²SCAN": 2453.6, "LDA": 2446.8, "PBE0": 2453.4, "ωB97M-V": 2454.5, "Hartree–Fock": 2457.2, "MP2": 2449.9, "CCSD(T)": 2451.8, "ZBL": 2827.2, "Kr–C": 2659.2, "Molière": 2875.5}, {"distance_Å": 0.4, "r²SCAN": 1685.1, "LDA": 1679.1, "PBE0": 1684.9, "ωB97M-V": 1685.7, "Hartree–Fock": 1688.5, "MP2": 1680.9, "CCSD(T)": 1682.8, "ZBL": 1985.3, "Kr–C": 1861.9, "Molière": 2098.1}, {"distance_Å": 0.45, "r²SCAN": 1193.5, "LDA": 1187.9, "PBE0": 1193.4, "ωB97M-V": 1194.0, "Hartree–Fock": 1197.2, "MP2": 1189.5, "CCSD(T)": 1191.2, "ZBL": 1431.8, "Kr–C": 1336.5, "Molière": 1566.4}, {"distance_Å": 0.5, "r²SCAN": 865.5, "LDA": 860.1, "PBE0": 865.4, "ωB97M-V": 866.0, "Hartree–Fock": 869.7, "MP2": 861.9, "CCSD(T)": 863.5, "ZBL": 1055.4, "Kr–C": 979.4, "Molière": 1189.5}, {"distance_Å": 0.6, "r²SCAN": 471.0, "LDA": 466.2, "PBE0": 470.9, "ωB97M-V": 471.4, "Hartree–Fock": 475.9, "MP2": 468.0, "CCSD(T)": 469.6, "ZBL": 603.9, "Kr–C": 552.9, "Molière": 711.0}, {"distance_Å": 0.7, "r²SCAN": 260.2, "LDA": 256.1, "PBE0": 260.1, "ωB97M-V": 260.4, "Hartree–Fock": 265.2, "MP2": 257.4, "CCSD(T)": 259.1, "ZBL": 364.0, "Kr–C": 328.8, "Molière": 439.1}, {"distance_Å": 0.8, "r²SCAN": 144.8, "LDA": 141.6, "PBE0": 144.8, "ωB97M-V": 145.0, "Hartree–Fock": 148.8, "MP2": 142.9, "CCSD(T)": 144.1, "ZBL": 228.1, "Kr–C": 203.3, "Molière": 277.3}, {"distance_Å": 0.9, "r²SCAN": 80.64, "LDA": 77.78, "PBE0": 80.63, "ωB97M-V": 80.72, "Hartree–Fock": 84.51, "MP2": 79.2, "CCSD(T)": 80.17, "ZBL": 147.2, "Kr–C": 129.4, "Molière": 178.1}, {"distance_Å": 1.0, "r²SCAN": 44.18, "LDA": 41.36, "PBE0": 44.12, "ωB97M-V": 43.88, "Hartree–Fock": 48.01, "MP2": 42.93, "CCSD(T)": 43.61, "ZBL": 97.39, "Kr–C": 84.25, "Molière": 115.8}, {"distance_Å": 1.1, "r²SCAN": 22.14, "LDA": 19.42, "PBE0": 22.12, "ωB97M-V": 21.83, "Hartree–Fock": 26.3, "MP2": 21.09, "CCSD(T)": 21.74, "ZBL": 65.76, "Kr–C": 55.79, "Molière": 76.05}, {"distance_Å": 1.2, "r²SCAN": 8.843, "LDA": 6.199, "PBE0": 8.867, "ωB97M-V": 8.53, "Hartree–Fock": 13.28, "MP2": 7.885, "CCSD(T)": 8.515, "ZBL": 45.22, "Kr–C": 37.44, "Molière": 50.37}, {"distance_Å": 1.3, "r²SCAN": 0.912, "LDA": -1.657, "PBE0": 0.975, "ωB97M-V": 0.585, "Hartree–Fock": 5.512, "MP2": 0.004, "CCSD(T)": 0.591, "ZBL": 31.61, "Kr–C": 25.39, "Molière": 33.6}, {"distance_Å": 1.4, "r²SCAN": -3.589, "LDA": -6.083, "PBE0": -3.49, "ωB97M-V": -3.924, "Hartree–Fock": 1.096, "MP2": -4.437, "CCSD(T)": -3.94, "ZBL": 22.42, "Kr–C": 17.36, "Molière": 22.54}, {"distance_Å": 1.5, "r²SCAN": -5.873, "LDA": -8.301, "PBE0": -5.74, "ωB97M-V": -6.209, "Hartree–Fock": -1.151, "MP2": -6.64, "CCSD(T)": -6.276, "ZBL": 16.13, "Kr–C": 11.95, "Molière": 15.2}], "closest_approach": {"about": "The turning point of a head-on collision with that energy in the centre-of-mass frame, by interpolating each method's energies.", "values": [{"energy_eV": 1, "distance_Å": {"r²SCAN": 1.298, "LDA": 1.26, "PBE0": 1.3, "ωB97M-V": 1.293, "Hartree–Fock": 1.403, "MP2": 1.284, "CCSD(T)": 1.293, "ZBL": 2.511, "Kr–C": 2.195, "Molière": 2.217}, "formulas'_errors_in_%_of_r²SCAN's_distance": {"ZBL": 93.4, "Kr–C": 69.0, "Molière": 70.8}, "of_the_methods_but_Hartree–Fock": {"spread_in_%_of_r²SCAN's_distance": 3.1, "against_ZBL": "all stop the atoms closer together"}}, {"energy_eV": 3, "distance_Å": {"r²SCAN": 1.268, "LDA": 1.234, "PBE0": 1.268, "ωB97M-V": 1.263, "Hartree–Fock": 1.349, "MP2": 1.255, "CCSD(T)": 1.263, "ZBL": 2.076, "Kr–C": 1.882, "Molière": 1.923}, "formulas'_errors_in_%_of_r²SCAN's_distance": {"ZBL": 63.8, "Kr–C": 48.4, "Molière": 51.7}, "of_the_methods_but_Hartree–Fock": {"spread_in_%_of_r²SCAN's_distance": 2.7, "against_ZBL": "all stop the atoms closer together"}}, {"energy_eV": 10, "distance_Å": {"r²SCAN": 1.189, "LDA": 1.166, "PBE0": 1.189, "ωB97M-V": 1.186, "Hartree–Fock": 1.236, "MP2": 1.18, "CCSD(T)": 1.186, "ZBL": 1.652, "Kr–C": 1.548, "Molière": 1.608}, "formulas'_errors_in_%_of_r²SCAN's_distance": {"ZBL": 39.0, "Kr–C": 30.2, "Molière": 35.2}, "of_the_methods_but_Hartree–Fock": {"spread_in_%_of_r²SCAN's_distance": 2.0, "against_ZBL": "all stop the atoms closer together"}}, {"energy_eV": 30, "distance_Å": {"r²SCAN": 1.058, "LDA": 1.045, "PBE0": 1.058, "ωB97M-V": 1.057, "Hartree–Fock": 1.079, "MP2": 1.053, "CCSD(T)": 1.056, "ZBL": 1.315, "Kr–C": 1.257, "Molière": 1.328}, "formulas'_errors_in_%_of_r²SCAN's_distance": {"ZBL": 24.3, "Kr–C": 18.8, "Molière": 25.5}, "of_the_methods_but_Hartree–Fock": {"spread_in_%_of_r²SCAN's_distance": 1.2, "against_ZBL": "all stop the atoms closer together"}}, {"energy_eV": 100, "distance_Å": {"r²SCAN": 0.863, "LDA": 0.858, "PBE0": 0.863, "ωB97M-V": 0.864, "Hartree–Fock": 0.87, "MP2": 0.861, "CCSD(T)": 0.862, "ZBL": 0.993, "Kr–C": 0.96, "Molière": 1.035}, "formulas'_errors_in_%_of_r²SCAN's_distance": {"ZBL": 15.1, "Kr–C": 11.1, "Molière": 19.8}, "of_the_methods_but_Hartree–Fock": {"spread_in_%_of_r²SCAN's_distance": 0.6, "against_ZBL": "all stop the atoms closer together"}}, {"energy_eV": 300, "distance_Å": {"r²SCAN": 0.676, "LDA": 0.673, "PBE0": 0.676, "ωB97M-V": 0.676, "Hartree–Fock": 0.679, "MP2": 0.674, "CCSD(T)": 0.675, "ZBL": 0.74, "Kr–C": 0.718, "Molière": 0.783}, "formulas'_errors_in_%_of_r²SCAN's_distance": {"ZBL": 9.6, "Kr–C": 6.3, "Molière": 15.8}, "of_the_methods_but_Hartree–Fock": {"spread_in_%_of_r²SCAN's_distance": 0.4, "against_ZBL": "all stop the atoms closer together"}}, {"energy_eV": 1000, "distance_Å": {"r²SCAN": 0.4773, "LDA": 0.4764, "PBE0": 0.4772, "ωB97M-V": 0.4773, "Hartree–Fock": 0.4779, "MP2": 0.4767, "CCSD(T)": 0.4769, "ZBL": 0.509, "Kr–C": 0.4966, "Molière": 0.533}, "formulas'_errors_in_%_of_r²SCAN's_distance": {"ZBL": 6.7, "Kr–C": 4.0, "Molière": 11.6}, "of_the_methods_but_Hartree–Fock": {"spread_in_%_of_r²SCAN's_distance": 0.2, "against_ZBL": "all stop the atoms closer together"}}, {"energy_eV": 3000, "distance_Å": {"r²SCAN": 0.3248, "LDA": 0.3245, "PBE0": 0.3248, "ωB97M-V": 0.3248, "Hartree–Fock": 0.3249, "MP2": 0.3247, "CCSD(T)": 0.3248, "ZBL": 0.342, "Kr–C": 0.334, "Molière": 0.3436}, "formulas'_errors_in_%_of_r²SCAN's_distance": {"ZBL": 5.3, "Kr–C": 2.8, "Molière": 5.8}, "of_the_methods_but_Hartree–Fock": {"spread_in_%_of_r²SCAN's_distance": 0.1, "against_ZBL": "all stop the atoms closer together"}}]}, "momentum_transfer_cross_section": {"about": "The classical scattering integral of 1 − cos θ over the impact area, at that energy in the centre-of-mass frame, by our own quadrature. A calculated curve counts only where it's positive, so the pair's attraction is left out. The nuclear stopping is the energy that the moving atom loses to one at rest, integrated over the impact area, and so is that area times half its loss in a head-on collision. It's for the elements' mean masses, and leaves out electronic stopping.", "values": [{"energy_eV": 100, "area_Å²": {"r²SCAN": 2.72, "LDA": 2.68, "PBE0": 2.71, "ωB97M-V": 2.71, "Hartree–Fock": 2.76, "MP2": 2.7, "CCSD(T)": 2.71, "ZBL": 3.69, "Kr–C": 3.43, "Molière": 3.94}, "formulas'_errors_in_%_of_r²SCAN's_area": {"ZBL": 35.8, "Kr–C": 26.4, "Molière": 44.9}, "nuclear_stopping": {"O on W": {"energy_in_the_laboratory_eV": 109, "eV_Å²": {"r²SCAN": 43.5, "ZBL": 59.1}}, "W on O": {"energy_in_the_laboratory_eV": 1249, "eV_Å²": {"r²SCAN": 500.0, "ZBL": 679.0}}}}, {"energy_eV": 300, "area_Å²": {"r²SCAN": 1.72, "LDA": 1.71, "PBE0": 1.72, "ωB97M-V": 1.73, "Hartree–Fock": 1.74, "MP2": 1.72, "CCSD(T)": 1.72, "ZBL": 2.12, "Kr–C": 1.99, "Molière": 2.35}, "formulas'_errors_in_%_of_r²SCAN's_area": {"ZBL": 22.9, "Kr–C": 15.5, "Molière": 36.4}, "nuclear_stopping": {"O on W": {"energy_in_the_laboratory_eV": 326, "eV_Å²": {"r²SCAN": 82.8, "ZBL": 102.0}}, "W on O": {"energy_in_the_laboratory_eV": 3747, "eV_Å²": {"r²SCAN": 951.0, "ZBL": 1170.0}}}}, {"energy_eV": 1000, "area_Å²": {"r²SCAN": 0.914, "LDA": 0.911, "PBE0": 0.914, "ωB97M-V": 0.915, "Hartree–Fock": 0.917, "MP2": 0.912, "CCSD(T)": 0.913, "ZBL": 1.05, "Kr–C": 0.994, "Molière": 1.17}, "formulas'_errors_in_%_of_r²SCAN's_area": {"ZBL": 14.6, "Kr–C": 8.7, "Molière": 27.8}, "nuclear_stopping": {"O on W": {"energy_in_the_laboratory_eV": 1087, "eV_Å²": {"r²SCAN": 146.0, "ZBL": 168.0}}, "W on O": {"energy_in_the_laboratory_eV": 12491, "eV_Å²": {"r²SCAN": 1680.0, "ZBL": 1930.0}}}}, {"energy_eV": 3000, "area_Å²": {"r²SCAN": 0.445, "LDA": 0.445, "PBE0": 0.445, "ωB97M-V": 0.446, "Hartree–Fock": 0.446, "MP2": 0.445, "CCSD(T)": 0.445, "ZBL": 0.498, "Kr–C": 0.475, "Molière": 0.527}, "formulas'_errors_in_%_of_r²SCAN's_area": {"ZBL": 11.8, "Kr–C": 6.6, "Molière": 18.3}, "nuclear_stopping": {"O on W": {"energy_in_the_laboratory_eV": 3261, "eV_Å²": {"r²SCAN": 214.0, "ZBL": 239.0}}, "W on O": {"energy_in_the_laboratory_eV": 37472, "eV_Å²": {"r²SCAN": 2460.0, "ZBL": 2750.0}}}}]}, "electronic_states": {"about": "In r²SCAN. The screening is the energy as a share of the bare nuclei's repulsion. The spin is the excess of electrons with one spin over those with the other, or 2S. Where S² is well over S(S + 1), the determinant mixes several spin states, and its spin needn't be the true ground state's. Other methods' spins are given where their lowest configuration's differs. A dipole is positive if the second atom's end is. The next configuration's energy is over the lowest's, and is given only where one that was run lies within 1 eV. It has to differ in its numbers of σ, π, δ or φ electrons, or of doubly filled orbitals.", "values": [{"distance_Å": 0.2, "screening": 0.218, "electrons": "30 σ, 32 π, 16 δ, 4 φ", "spin": 0, "S²": 0.0, "highest_filled_level_eV": -3.76, "dipole_D": -2.67, "next_configuration_eV": 0.61, "starts_tried": 6}, {"distance_Å": 0.25, "screening": 0.166, "electrons": "30 σ, 32 π, 16 δ, 4 φ", "spin": 0, "S²": 0.0, "highest_filled_level_eV": -3.71, "dipole_D": -3.46, "next_configuration_eV": 0.54, "starts_tried": 8}, {"distance_Å": 0.3, "screening": 0.13, "electrons": "30 σ, 32 π, 16 δ, 4 φ", "spin": 0, "S²": 0.0, "highest_filled_level_eV": -3.82, "dipole_D": -3.99, "next_configuration_eV": 0.8, "starts_tried": 8}, {"distance_Å": 0.35, "screening": 0.101, "electrons": "30 σ, 32 π, 16 δ, 4 φ", "spin": 0, "S²": 0.0, "highest_filled_level_eV": -4.46, "dipole_D": -1.74, "starts_tried": 8}, {"distance_Å": 0.4, "screening": 0.0791, "electrons": "30 σ, 32 π, 16 δ, 4 φ", "spin": 0, "S²": 0.0, "highest_filled_level_eV": -4.84, "dipole_D": -0.34, "starts_tried": 7}, {"distance_Å": 0.45, "screening": 0.063, "electrons": "30 σ, 32 π, 16 δ, 4 φ", "spin": 0, "S²": 0.0, "highest_filled_level_eV": -4.89, "dipole_D": -0.01, "starts_tried": 7}, {"distance_Å": 0.5, "screening": 0.0508, "electrons": "30 σ, 32 π, 16 δ, 4 φ", "spin": 0, "S²": 0.0, "highest_filled_level_eV": -4.81, "dipole_D": 0.02, "starts_tried": 8}, {"distance_Å": 0.6, "screening": 0.0331, "electrons": "30 σ, 32 π, 16 δ, 4 φ", "spin": 0, "S²": 0.0, "highest_filled_level_eV": -4.56, "dipole_D": 0.27, "starts_tried": 14}, {"distance_Å": 0.7, "screening": 0.0214, "electrons": "30 σ, 32 π, 16 δ, 4 φ", "spin": 0, "S²": 0.0, "highest_filled_level_eV": -2.97, "dipole_D": 0.31, "spin_in_other_methods": {"Hartree–Fock": 2}, "next_configuration_eV": 0.72, "starts_tried": 15}, {"distance_Å": 0.8, "screening": 0.0136, "electrons": "31 σ, 32 π, 15 δ, 4 φ", "spin": 2, "S²": 2.0, "highest_filled_level_eV": -3.49, "dipole_D": -3.99, "spin_in_other_methods": {"MP2": 0}, "next_configuration_eV": 0.55, "starts_tried": 18}, {"distance_Å": 0.9, "screening": 0.00851, "electrons": "31 σ, 32 π, 15 δ, 4 φ", "spin": 2, "S²": 2.0, "highest_filled_level_eV": -3.38, "dipole_D": -3.2, "next_configuration_eV": 0.83, "starts_tried": 21}, {"distance_Å": 1.0, "screening": 0.00518, "electrons": "32 σ, 32 π, 14 δ, 4 φ", "spin": 0, "S²": 1.0, "highest_filled_level_eV": -4.23, "dipole_D": -3.69, "spin_in_other_methods": {"LDA": 2, "PBE0": 2, "ωB97M-V": 2, "Hartree–Fock": 2, "MP2": 2, "CCSD(T)": 2}, "next_configuration_eV": 0.05, "starts_tried": 20}, {"distance_Å": 1.1, "screening": 0.00286, "electrons": "32 σ, 32 π, 14 δ, 4 φ", "spin": 0, "S²": 1.0, "highest_filled_level_eV": -4.55, "dipole_D": -2.43, "spin_in_other_methods": {"LDA": 2, "PBE0": 2, "ωB97M-V": 2, "Hartree–Fock": 2, "MP2": 2, "CCSD(T)": 2}, "next_configuration_eV": 0.64, "starts_tried": 18}, {"distance_Å": 1.2, "screening": 0.00124, "electrons": "32 σ, 32 π, 14 δ, 4 φ", "spin": 0, "S²": 1.01, "highest_filled_level_eV": -4.83, "dipole_D": -1.29, "spin_in_other_methods": {"LDA": 2, "PBE0": 2, "ωB97M-V": 2, "Hartree–Fock": 2, "MP2": 2, "CCSD(T)": 2}, "next_configuration_eV": 0.72, "starts_tried": 36}, {"distance_Å": 1.3, "screening": 0.000139, "electrons": "32 σ, 32 π, 14 δ, 4 φ", "spin": 0, "S²": 1.01, "highest_filled_level_eV": -5.07, "dipole_D": -0.3, "spin_in_other_methods": {"LDA": 2, "PBE0": 2, "ωB97M-V": 2, "Hartree–Fock": 2, "MP2": 2, "CCSD(T)": 2}, "next_configuration_eV": 0.77, "starts_tried": 37}, {"distance_Å": 1.4, "screening": -0.000589, "electrons": "32 σ, 32 π, 14 δ, 4 φ", "spin": 0, "S²": 1.01, "highest_filled_level_eV": -5.28, "dipole_D": 0.55, "spin_in_other_methods": {"LDA": 2, "PBE0": 2, "ωB97M-V": 2, "Hartree–Fock": 2, "MP2": 2, "CCSD(T)": 2}, "next_configuration_eV": 0.8, "starts_tried": 37}, {"distance_Å": 1.5, "screening": -0.00103, "electrons": "32 σ, 32 π, 14 δ, 4 φ", "spin": 0, "S²": 1.01, "highest_filled_level_eV": -5.46, "dipole_D": 1.29, "spin_in_other_methods": {"LDA": 2, "PBE0": 2, "ωB97M-V": 2, "Hartree–Fock": 2, "MP2": 2, "CCSD(T)": 2}, "next_configuration_eV": 0.8, "starts_tried": 37}]}, "convergence_with_the_basis": [{"distance_Å": 0.35, "r²SCAN_eV": {"double_zeta": 2473.9, "triple_zeta": 2453.6, "quadruple_zeta": 2451.4}, "triple_over_quadruple_in_%": 0.1}, {"distance_Å": 0.7, "r²SCAN_eV": {"double_zeta": 266.5, "triple_zeta": 260.2, "quadruple_zeta": 259.4}, "triple_over_quadruple_in_%": 0.3}, {"distance_Å": 1.1, "r²SCAN_eV": {"double_zeta": 22.84, "triple_zeta": 22.14, "quadruple_zeta": 21.95}, "triple_over_quadruple_in_%": 0.9}, {"distance_Å": 1.3, "r²SCAN_eV": {"double_zeta": 1.19, "triple_zeta": 0.912, "quadruple_zeta": 0.821}, "triple_over_quadruple_in_%": 11.0}], "against_VASP": {"about": "How close VASP's PAW files can come. These are other runs than those above: r²SCAN without spin and with Fermi smearing of 0.3 eV, for the pair and its atoms, so that both codes treat spin and occupations alike. The values are free energies. VASP had its PBE-made files, a cubic box of 11 Å and the stated cutoff. Its error is against PySCF with all electrons, and includes those of its frozen cores, its overlapping spheres, its cutoff and its box, and that of PySCF's basis. The box's reached 3.5% in tests with Cs, at 3 eV. VASP's error is given as a percentage only where the all-electron repulsion is over 3 eV. A null is a run that didn't converge or finish, as VASP's may not where its spheres overlap far.", "values": [{"distance_Å": 0.8, "all_electrons_eV": 140.3, "VASP_eV": {"O and W at 400 eV": 105.5, "O and W_sv at 400 eV": 175.7, "O_h_GW and W_sv_GW at 900 eV": 144.6}, "error_in_%": {"O and W at 400 eV": -24.8, "O and W_sv at 400 eV": 25.2, "O_h_GW and W_sv_GW at 900 eV": 3.1}}, {"distance_Å": 0.9, "all_electrons_eV": 76.41, "VASP_eV": {"O and W at 400 eV": 63.98, "O and W_sv at 400 eV": 103.0, "O_h_GW and W_sv_GW at 900 eV": 81.45}, "error_in_%": {"O and W at 400 eV": -16.3, "O and W_sv at 400 eV": 34.8, "O_h_GW and W_sv_GW at 900 eV": 6.6}}, {"distance_Å": 1.0, "all_electrons_eV": 39.88, "VASP_eV": {"O and W at 400 eV": 36.69, "O and W_sv at 400 eV": 56.48, "O_h_GW and W_sv_GW at 900 eV": 43.33}, "error_in_%": {"O and W at 400 eV": -8.0, "O and W_sv at 400 eV": 41.6, "O_h_GW and W_sv_GW at 900 eV": 8.7}}, {"distance_Å": 1.1, "all_electrons_eV": 18.14, "VASP_eV": {"O and W at 400 eV": 18.6, "O and W_sv at 400 eV": 26.84, "O_h_GW and W_sv_GW at 900 eV": 19.96}, "error_in_%": {"O and W at 400 eV": 2.5, "O and W_sv at 400 eV": 48.0, "O_h_GW and W_sv_GW at 900 eV": 10.0}}, {"distance_Å": 1.2, "all_electrons_eV": 4.95, "VASP_eV": {"O and W at 400 eV": 6.372, "O and W_sv at 400 eV": 8.874, "O_h_GW and W_sv_GW at 900 eV": 5.768}, "error_in_%": {"O and W at 400 eV": 28.7, "O and W_sv at 400 eV": 79.3, "O_h_GW and W_sv_GW at 900 eV": 16.5}}, {"distance_Å": 1.3, "all_electrons_eV": -2.938, "VASP_eV": {"O and W at 400 eV": -1.774, "O and W_sv at 400 eV": -1.319, "O_h_GW and W_sv_GW at 900 eV": -2.566}}, {"distance_Å": 1.4, "all_electrons_eV": -7.414, "VASP_eV": {"O and W at 400 eV": -6.746, "O and W_sv at 400 eV": -6.713, "O_h_GW and W_sv_GW at 900 eV": -7.229}}, {"distance_Å": 1.5, "all_electrons_eV": -9.683, "VASP_eV": {"O and W at 400 eV": -9.332, "O and W_sv at 400 eV": -9.312, "O_h_GW and W_sv_GW at 900 eV": -9.587}}, {"distance_Å": 1.6, "all_electrons_eV": -10.55, "VASP_eV": {"O and W at 400 eV": -10.33, "O and W_sv at 400 eV": -10.31, "O_h_GW and W_sv_GW at 900 eV": -10.49}}, {"distance_Å": 1.8, "all_electrons_eV": -10.04, "VASP_eV": {"O and W at 400 eV": -9.906, "O and W_sv at 400 eV": -9.937, "O_h_GW and W_sv_GW at 900 eV": -10.01}}, {"distance_Å": 2.0, "all_electrons_eV": -8.385, "VASP_eV": {"O and W at 400 eV": -8.277, "O and W_sv at 400 eV": -8.329, "O_h_GW and W_sv_GW at 900 eV": -8.359}}]}, "run_times": ["a free atom's levels in PySCF, in r²SCAN and then Hartree–Fock, to choose its frozen core, 2 runs (1 atoms): 2 to 18 s each on 16 vCPUs (AMD EPYC).", "all-electron runs of a free atom in PySCF: a search of its configurations in r²SCAN, and then LDA, PBE0, ωB97M-V, Hartree–Fock, MP2 and CCSD(T), 2 runs (1 atoms): 7 to 309 s each on 16 vCPUs (AMD EPYC).", "all-electron runs of the pair at each distance in PySCF: a search of its configurations in r²SCAN, and then LDA, PBE0, ωB97M-V, Hartree–Fock, MP2 and CCSD(T) (2 atoms): 3,579 s on 32 vCPUs (AMD EPYC).", "a search of the pair's configurations, in all-electron Hartree–Fock in PySCF (2 atoms): 1,395 s on 16 vCPUs (AMD EPYC).", "all-electron runs of a free atom in PySCF, from each high-spin filling of its s and d orbitals: r²SCAN, LDA, PBE0, ωB97M-V, Hartree–Fock, MP2 and CCSD(T) (1 atoms): 292 s on 16 vCPUs (Intel Xeon).", "all-electron r²SCAN single points without spin in PySCF, of the pair and its atoms (2 atoms): 168 s on 16 vCPUs (AMD EPYC)."]}